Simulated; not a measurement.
{"formula": "Rb4CuAuP2", "space_group": "C2/m", "property": "relaxed structure and formation energy", "method": {"name": "r²SCAN+rVV10", "program": "dft"}, "notes": ["A learned potential took the relaxation's first steps, and DFT finished it. No distortion of lower symmetry was looked for, except any that an order of spins or orbitals brings, so the crystal may be unstable against one.", "The values with spin–orbit coupling rest on a further run, with no atom moved. All the others leave it out.", "The hull is built from a list of measured and predicted phases of these elements, in the same method. Most of those were relaxed by a learned potential and then loosely by DFT, which in a few left the potential's cell as it was.", "In our tests the cohesive energies of 22 transition metals missed by 0.4 eV per atom on average, and a compound carries its elements' errors in proportion.", "The formation energy is relative to bcc Rb, fcc Cu, fcc Au and black P (measured enthalpies usually start from red P or else from white P, which lies higher).", "Our list of phases has no other structure of this formula, so none was compared.", "The gap in r²SCAN+rVV10 is typically 20 to 30% too narrow, by our tests."], "structure": {"cell": {"a": 7.585, "b": 10.232, "c": 6.008, "beta": 91.18}, "sites": [["Rb", "8j", 0.144, 0.3304, 0.2523], ["Cu", "2a", 0, 0, 0], ["Au", "2c", 0, 0, 0.5], ["P", "4i", 0.2322, 0, 0.2336]], "relaxed_in": "r²SCAN+rVV10", "before_relaxation": {"source": "a calculated one from the Open Quantum Materials Database", "space_group": "C2/m", "cell": {"a": 7.551, "b": 10.375, "c": 6.327, "beta": 90.91}, "sites": [["Rb", "8j", 0.1461, 0.3293, 0.2497], ["Cu", "2a", 0, 0, 0], ["Au", "2c", 0, 0, 0.5], ["P", "4i", 0.2279, 0, 0.2344]]}}, "values": {"formation_energy_eV_per_atom": -0.481, "energy_above_hull_meV_per_atom": 0, "cohesive_energy_eV_per_atom": 2.78, "band_gap_eV": 1.17, "gap_is_direct": true, "least_direct_gap_eV": 1.17, "density_g_per_cm3": 4.73, "volume_Å3_per_atom": 29.13, "magnetic_order": "none", "formation_energy_with_spin_orbit_eV_per_atom": -0.48, "band_gap_with_spin_orbit_eV": 1.12, "least_direct_gap_with_spin_orbit_eV": 1.12, "dimensions_of_bonding": 3, "is_polar": false, "nearest_neighbours_Å": {"Cu–P": 2.23, "Au–P": 2.4, "Rb–P": 3.45}, "neighbours": {"Rb": "4 P at 3.45 to 3.65 Å, 1 Rb at 3.47 Å, 1 Au at 3.51 Å and 1 Cu at 3.57 Å [RbP₄, with angles of 89 to 130°]", "Cu": "2 P at 2.23 Å (180° apart) and 2 Au at 3.00 Å", "Au": "2 P at 2.40 Å (180° apart) and 2 Cu at 3.00 Å", "P": "1 Cu at 2.23 Å, 1 Au at 2.40 Å (Cu–P–Au 81°) and 8 Rb at 3.45 to 3.65 Å"}, "lowest_mixture_of_other_formulas": [{"formula": "Rb2AuP", "space_group": "Cmcm", "share_of_atoms": 0.5, "formation_energy_eV_per_atom": -0.556, "structure_is_by_analogy": true}, {"formula": "Rb2CuP", "space_group": "Cmcm", "share_of_atoms": 0.5, "formation_energy_eV_per_atom": -0.396, "structure_is_by_analogy": true}], "energy_above_that_mixture_meV_per_atom": -5}, "notes_on_the_results": {"notes": ["The relaxed crystal is itself among the listed phases, one from OQMD.", "No moments survive from a start with parallel spins.", "The band gap is direct, at Γ."], "on_the_method": {"known_error": "On compounds with a large volume per atom in our tests, it missed measured formation enthalpies by 0.06 eV per atom and volumes by 1.7% on average. Its competing phases and elements may have used any of our builds. Put on one zero, their energies agreed within 0.13 meV per atom in nine of ten, but about one magnetic run in fifty ended in another state."}}, "run_times": {"relaxation_and_ground_state": ["The learned potential PET-MAD, first guess at the structure, which DFT may not use (8 atoms): 20 s on 4 vCPUs (Intel Xeon).", "r²SCAN+rVV10 single point, 3 runs (8 atoms): from 8 s (150 k-points) to 13 s (36 k-points, spin-polarised) on 4 vCPUs, summing to 29 s.", "r²SCAN+rVV10 relaxation (8 atoms, 36 k-points, 6 steps): 23 s on 4 vCPUs (Intel Xeon).", "r²SCAN+rVV10 single point with band energies (8 atoms, 36 k-points, bands at 100 k-points): 5 s on 16 vCPUs (AMD EPYC).", "r²SCAN+rVV10 single point with band energies (8 atoms, 36 k-points, bands at 5 k-points): 10 s on 4 vCPUs (Intel Xeon).", "r²SCAN+rVV10+SOC single point with band energies (8 atoms, 24 k-points, bands at 9 k-points): 5 s on 16 vCPUs (AMD EPYC).", "Together these used 8.1 vCPU-minutes."]}}